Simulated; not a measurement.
{"formula": "Mg4Au3Bi", "space_group": "R-3m", "property": "Bader charges", "method": {"name": "r²SCAN, with Bader's analysis of the density", "program": "our DFT code", "known_error": "In our tests on over 100 crystals, our DFT code's and VASP's mean charges of an element differed by 0.01 e in the median, and by about 0.3 e at most, in perchlorates, where our DFT code's match a calculation with all the electrons."}, "notes": ["Sites are numbered by element in the order of the structure's list, and are given only where an element's atoms differ by 0.05 e or more.", "A Bader charge is not an oxidation state: in a salt it's usually smaller, and in an alloy it also counts how the atoms share the space.", "Our own script averages the atoms' charges, and gives any maximum of the density on a bond between two like atoms of a non-metal or metalloid to those atoms.", "Electrons between the atoms, as in an electride, count as an atom's unless the density has a maximum there.", "The values leave out spin–orbit coupling."], "structure": {"cell": {"a": 4.651, "c": 25.762}, "sites": [["Mg", "6c", 0, 0, 0.1096], ["Mg", "6c", 0, 0, 0.3722], ["Au", "3a", 0, 0, 0], ["Au", "6c", 0, 0, 0.2662], ["Bi", "3b", 0, 0, 0.5]], "relaxed_in": "r²SCAN", "starting_structure": "a calculated one from the Alexandria database"}, "values": {"mean_charges_e": {"Mg": 1.6, "Au": -1.63, "Bi": -1.51}, "charges_of_unlike_sites_e": {"Au1": -1.5, "Au2": -1.69}, "mean_basin_volumes_Å3": {"Mg": 6.3, "Au": 30.7, "Bi": 43.6}}, "ground_state": {"method": "r²SCAN", "program": "our DFT code", "energy_above_hull_meV_per_atom": 69, "magnetic_order": "none"}, "run_times": {"this_property": ["Our DFT code, r²SCAN single point with Bader charges (8 atoms, 578 k-points): 40 s on 4 vCPUs (Intel Xeon)."]}}